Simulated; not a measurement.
{"formula": "Sc2Fe", "space_group": "P-1", "property": "relaxed structure and formation energy", "method": {"name": "r²SCAN", "program": "dft", "known_error": "On magnetic metals in our tests, it missed measured formation enthalpies by 0.08 eV per atom and volumes by 2% on average. Its competing phases and elements may have used any of our builds. Put on one zero, their energies agreed within 0.13 meV per atom in nine of ten, but about one magnetic run in fifty ended in another state."}, "notes": ["A learned potential took the relaxation's first steps, and DFT finished it. No distortion of lower symmetry was looked for, except any that an order of spins or orbitals brings, so the crystal may be unstable against one.", "The hull is built from a list of measured and predicted phases of these elements, in the same method. Most of those were relaxed by a learned potential and then loosely by DFT, which in a few left the potential's cell as it was.", "In our tests the cohesive energies of 22 transition metals missed by 0.4 eV per atom on average, and a compound carries its elements' errors in proportion.", "The states at the Fermi level are averaged over about 0.1 eV.", "A label such as Sc1 counts that element's sites, in the structure's order.", "The formation energy is relative to hcp Sc (ferromagnetic in r²SCAN, unlike the real metal; the moments lower that metal by about 40 meV per Sc atom) and ferromagnetic bcc Fe.", "r²SCAN puts the magnetic metals Cr, Fe and Co too low in energy beside many of their compounds, so one that has been made can seem unstable, most of all where that element is among its competing phases. In our tests, the formation energies of CoSb, Co₂P, Zr₂Co, HfCo₂, FeGe, FeSi and Cr₃Si lay about 0.1 to 0.2 eV per atom above measured ones, but those of Pt's alloys with Cr or Fe (CrPt₃, FePt, FePt₃ and Fe₃Pt) lay about as far below.", "r²SCAN can give a metal moments that are too large, or that the real one lacks, and can choose the wrong order."], "caution": "Some of these results are doubtful; see the notes after them.", "structure": {"cell": {"a": 5.344, "b": 5.388, "c": 5.431, "alpha": 118.35, "beta": 107.43, "gamma": 102.24}, "sites": [["Sc", "2i", 0.0048, 0.3294, 0.1727], ["Sc", "2i", 0.3468, 0.1837, 0.665], ["Fe", "2i", 0.496, 0.7818, 0.7824]], "relaxed_in": "r²SCAN", "before_relaxation": {"source": "a calculated one from the Alexandria database", "space_group": "I4/mcm", "cell": {"a": 6.387, "c": 5.534}, "sites": [["Sc", "8h", 0.1745, 0.6745, 0], ["Fe", "4a", 0, 0, 0.25]]}}, "values": {"formation_energy_eV_per_atom": 0.026, "energy_above_hull_meV_per_atom": 108, "cohesive_energy_eV_per_atom": 4.21, "band_gap_eV": 0.0, "states_at_fermi_level_per_eV_per_atom": 0.64, "unenhanced_sommerfeld_coefficient_mJ_per_K2_per_mol_of_atoms": 1.51, "density_g_per_cm3": 4.07, "volume_Å3_per_atom": 19.84, "magnetic_order": "antiferromagnetic", "kind_of_order_is_decided_in_this_method": false, "net_moment_μB_per_formula_unit": 0.0, "dimensions_of_bonding": 3, "is_polar": false, "nearest_neighbours_Å": {"Fe–Fe": 2.39, "Sc–Fe": 2.73}, "neighbours": {"Sc1": "4 Fe at 2.73 to 2.87 Å and 11 Sc at 3.11 to 3.67 Å", "Sc2": "4 Fe at 2.73 to 2.87 Å and 11 Sc at 3.09 to 3.67 Å", "Fe": "1 Fe at 2.39 Å and 8 Sc at 2.73 to 2.87 Å"}, "lowest_mixture_of_other_formulas": [{"formula": "ScFe2", "space_group": "Fd-3m", "share_of_atoms": 0.5, "formation_energy_eV_per_atom": -0.164, "structure_is_from": "the Materials Project"}, {"formula": "Sc", "share_of_atoms": 0.5}], "energy_above_that_mixture_meV_per_atom": 108}, "notes_on_the_results": {"notes": ["The crystal's relaxation began in space group I4/mcm with 6 atoms in the primitive cell, and didn't keep that symmetry.", "Another structure of this formula, one built by analogy in space group C2/m, is level with the crystal, and has nearly the same volume.", "The magnetic order is undecided, since the lowest states are too close to rank with confidence.", "Against the structure on which the magnetic orders were first compared, the lowest one's relaxation strains the crystal by up to 3.4% and shifts atoms by up to 0.19 Å."]}, "run_times": {"relaxation_and_ground_state": ["The learned potential PET-OMat, first guess at the structure, which DFT may not use (6 atoms): 8 s on 4 vCPUs (Intel Xeon).", "r²SCAN single point, 4 runs (6 atoms, spin-polarised): from 17 s (5×5×5 k-mesh) to 28 s (360 k-points, light settings) on 4 vCPUs (Intel Xeon), summing to 98 s.", "r²SCAN relaxation, 5 runs (spin-polarised): from 14 s (6 atoms, 7×7×7 k-mesh, 6 steps) to 96 s (24 atoms, 96 k-points, 7 steps) on 16 vCPUs (Intel Xeon), summing to 4.9 min.", "r²SCAN single point, 11 runs: from 8 s (6 atoms, 360 k-points, light settings) to 36 s (12 atoms, 180 k-points, spin-polarised, light settings) on 4 vCPUs (Intel Xeon), summing to 3.9 min.", "r²SCAN single point, 14 runs (spin-polarised): from 10 s (12 atoms, 180 k-points, light settings) to 66 s (12 atoms, 384 k-points) on 16 vCPUs, summing to 7.5 min.", "r²SCAN single point with band energies (12 atoms, 384 k-points, bands at 436 k-points, spin-polarised): 88 s on 16 vCPUs (Intel Xeon).", "Together these used 4.1 vCPU-hours."]}}